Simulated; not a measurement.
{"material": "amorphous Sb₄₆Se₅₄", "family": "infrared chalcogenide glasses", "design": {"base": "Se", "second": "Sb", "second_percent": 46, "third": null, "third_percent": 0, "fourth": null, "fourth_percent": 0}, "nominal_atomic_percent": {"Sb": 46.0, "Se": 54.0}, "method": "One cell of this glass, which learned potentials quenched from the melt and DFT then relaxed. One cell's values scatter about the glass's. The melts were cooled under a load, which was chosen to bring six trial glasses near their measured densities. So fast a quench leaves more disorder than a real glass has, and the composition may really crystallise or unmix. The cells were relaxed in r²SCAN+rVV10 at one k-point, without spin, first by VASP and then more tightly by our DFT code, which moved this cell's atoms by up to 1.10 Å. The density, the neighbours, the spectrum and HSE06's levels are our DFT code's, of the cells as it left them. The moduli, the formation energy and any dielectric constant are VASP's, of the cells as VASP had left them. A cell counts as relaxed if no force is over 0.15 eV/Å. A learned potential proposes how the ions follow a strain or a field, and directions in which it slides are pinned. That can leave one cell's modulus a fifth too high. The moduli are Voigt's averages, an upper bound. Neighbours are counted within 0.4 Å of the sum of their covalent radii but not across four-membered rings, and their means are over the atoms. The mean bond length averages each kind of bond's median. The formation energy is from the elements' crystals and molecules, whose runs had their own cutoff and k-meshes, with no correction. The electrons' responses are plain r²SCAN's. The spectrum is our DFT code's, of independent electrons on a 2×2×2 mesh, with the empty bands raised by HSE06's shift. Tauc's line is fitted where α is 100,000 to 400,000 per cm. The index is at 1550 nm, from that spectrum alone. The index leaves out the defects' absorption, below the Tauc gap or under 0.25 eV in r²SCAN. From that cut up to the foot of the range of Tauc's fit, or to 0.2 eV above the cut if that is higher, ε₂ is capped by a curve of Tauc's form, (1 − cut/E)², which is scaled to meet the spectrum there, so that ε₂ falls to zero with no step. That shape is a choice. The cut, and the share of ε₂ that the cap keeps, are the whole glass's. A nearly gapless cell's index can be a fifth from the others'. In plain r²SCAN this cell's gap is 0.97 eV at Γ, but 0.82 eV on the spectrum's mesh, so a gap at Γ overstates its band gap.", "check_against_measurements": {"summary": "Against measurements on chalcogenide films and glasses, this method's mean error, and its root-mean-square error in a change, were: density 3% low and 4% (32 cases, and 1 with no value); Young's modulus 14% low and 20% (32 cases); index 7% high and 11% (18 cases); dielectric constant κ 4% high and 24% (8 cases, and 2 with no value); Tauc gap 22% low and 29% (27 cases). Over amorphous materials of all sorts, they were 1% high and 2% for 50 bond lengths, and 1% high and 13% for 53 coordination numbers. Between like materials the Tauc gap did no better than predicting no change. There were too few cases to judge dielectric constant κ. No formation energy or thermal conductivity was compared. The check didn't have the cap on the spectrum, or our DFT code's relaxation, spectra and levels, so the errors with those are untested.", "properties": {"density": {"bar": "met", "least_change_taken_as_resolved": "10%"}, "Young's modulus": {"bar": "missed, with an error in a change of 20%, against a bar of 13% and 44% for predicting no change", "least_change_taken_as_resolved": "22%"}, "refractive index": {"bar": "missed, with an error in a change of 11%, against a bar of 3.5% and 22% for predicting no change", "least_change_taken_as_resolved": "13%"}, "mean bond length": {"bar": "missed, with an error in a change of 2.7% among films, against a bar of 2% and 22% for predicting no change", "least_change_taken_as_resolved": "4%"}, "mean coordination number": {"bar": "missed, with an error in a change of 13% (15% among films), against a bar of 10% and 69% for predicting no change", "least_change_taken_as_resolved": "17%"}}, "failed": {"Tauc gap, between like materials": "an error in a change of 29%, against a bar of 9% and 24% for predicting no change"}}, "atoms_in_the_cell": {"Sb": 46, "Se": 54}, "density_g_per_cm3": 5.217, "youngs_modulus_gpa": null, "mean_coordination": 2.56, "mean_bond_length_angstrom": 2.663, "formation_energy_ev_per_atom": -0.142, "static_dielectric_constant": 31.74, "refractive_index": 3.452, "tauc_gap_ev": 1.178, "bulk_modulus_gpa": null, "shear_modulus_gpa": null, "electronic_dielectric_constant": 12.683, "hse06_gap_between_levels_at_gamma_ev": 1.282, "failures": [], "structure_from_the_learned_potential": {"cubic_cell_side_angstrom": 14.307, "positions_angstrom": {"Sb": [[4.031, 7.619, 11.655], [5.087, 12.696, 13.266], [6.08, 10.992, 7.254], [0.868, 2.948, 10.324], [13.009, 13.951, 2.366], [6.466, 2.957, 12.521], [7.123, 9.821, 3.763], [9.551, 11.898, 4.985], [4.275, 6.488, 4.949], [9.346, 6.611, 3.648], [13.452, 7.85, 2.796], [7.63, 3.105, 4.958], [0.17, 12.753, 10.143], [14.139, 11.235, 4.689], [14.103, 0.536, 6.946], [3.749, 14.109, 1.992], [1.474, 9.479, 3.126], [13.445, 10.151, 10.75], [6.917, 9.113, 13.812], [12.624, 1.064, 9.379], [9.511, 5.962, 13.723], [10.183, 13.74, 12.406], [12.392, 6.725, 6.369], [6.993, 6.214, 9.133], [9.616, 9.697, 6.883], [3.36, 10.616, 9.467], [12.847, 3.083, 3.91], [11.805, 9.563, 0.807], [11.314, 3.226, 7.996], [12.97, 6.859, 10.02], [1.372, 3.801, 13.963], [7.378, 0.333, 9.872], [10.018, 2.503, 1.514], [6.101, 13.587, 4.044], [9.629, 9.76, 11.91], [4.475, 2.64, 8.19], [10.292, 13.82, 8.578], [9.67, 4.594, 9.986], [10.775, 4.492, 5.372], [3.043, 13.322, 6.559], [5.113, 7.24, 0.994], [0.507, 7.797, 13.411], [0.455, 0.439, 14.014], [4.592, 3.457, 1.974], [2.474, 6.049, 8.243], [1.808, 7.932, 5.633]], "Se": [[1.86, 1.083, 8.538], [1.018, 5.337, 11.905], [2.489, 12.274, 11.232], [2.73, 12.498, 0.306], [0.12, 6.084, 4.704], [4.92, 13.061, 8.407], [5.683, 0.565, 0.314], [14.261, 10.186, 0.328], [1.937, 8.557, 10.406], [4.762, 7.406, 8.463], [11.122, 4.561, 12.172], [10.929, 5.793, 1.647], [2.342, 1.992, 2.034], [7.018, 5.208, 3.474], [4.801, 8.848, 3.069], [3.347, 4.169, 10.029], [2.191, 1.628, 12.396], [0.934, 13.432, 3.694], [11.691, 0.77, 4.282], [7.55, 13.029, 6.273], [8.608, 8.678, 2.002], [5.592, 9.677, 11.491], [8.102, 3.852, 0.35], [8.054, 10.656, 8.846], [9.92, 0.044, 0.641], [11.472, 12.343, 6.776], [7.617, 8.227, 5.776], [11.532, 8.627, 4.709], [3.197, 4.379, 6.346], [11.457, 8.097, 12.889], [10.529, 6.991, 9.13], [3.118, 8.529, 14.046], [10.087, 11.417, 13.881], [12.096, 11.576, 3.004], [9.487, 1.503, 7.1], [6.835, 3.884, 8.078], [6.773, 5.564, 11.668], [11.097, 11.114, 10.196], [0.248, 2.807, 5.821], [13.32, 13.179, 12.526], [4.374, 4.36, 13.847], [6.466, 11.361, 0.717], [0.094, 6.11, 0.962], [8.895, 1.958, 11.248], [13.282, 2.576, 13.978], [5.246, 1.528, 5.06], [4.224, 11.832, 4.733], [8.19, 1.464, 3.044], [1.617, 11.326, 7.508], [7.721, 12.846, 11.762], [3.107, 5.458, 2.84], [13.568, 8.891, 8.426], [5.082, 1.321, 10.703], [13.798, 4.929, 8.427]]}}, "structure_relaxed_by_dft": {"cubic_cell_side_angstrom": 14.643, "positions_angstrom": {"Sb": [[4.334, 7.771, 11.482], [5.24, 13.223, 13.687], [6.313, 11.601, 7.119], [1.313, 2.987, 10.464], [14.102, 14.351, 2.449], [6.144, 2.568, 12.977], [7.121, 10.135, 3.734], [10.355, 11.418, 5.457], [4.403, 6.952, 4.874], [9.323, 6.706, 3.888], [13.203, 7.436, 2.632], [7.933, 3.249, 5.257], [0.224, 12.788, 9.7], [14.112, 10.986, 4.539], [14.593, 0.734, 7.056], [3.457, 14.45, 2.282], [0.811, 9.24, 2.634], [13.666, 10.414, 10.815], [6.866, 9.44, 14.186], [12.755, 1.645, 9.107], [8.828, 5.943, 14.39], [10.219, 14.229, 12.97], [12.978, 6.57, 6.624], [7.761, 5.769, 9.868], [9.429, 9.566, 7.494], [3.562, 10.981, 9.697], [14.058, 3.281, 3.987], [11.917, 9.511, 1.042], [11.029, 3.434, 7.67], [13.394, 7.015, 10.29], [1.232, 3.783, 14.203], [7.531, 0.337, 10.358], [9.897, 2.526, 1.265], [6.806, 14.292, 4.048], [9.918, 10.28, 12.392], [4.652, 2.879, 8.384], [10.728, 14.212, 8.621], [10.303, 4.559, 10.657], [11.673, 4.483, 5.11], [3.285, 13.683, 6.666], [4.885, 7.624, 0.923], [0.583, 7.855, 13.545], [0.122, 0.23, 13.553], [4.264, 3.664, 2.096], [2.771, 6.573, 8.399], [2.034, 8.196, 6.067]], "Se": [[1.914, 0.928, 8.854], [1.083, 5.432, 12.168], [2.275, 12.607, 11.268], [2.849, 13.055, 0.231], [0.454, 6.33, 5.152], [5.171, 13.536, 8.449], [5.93, 0.743, 0.317], [14.417, 10.202, 0.402], [2.102, 8.925, 10.471], [5.091, 7.681, 8.898], [10.75, 4.675, 13.231], [10.551, 5.724, 1.818], [2.102, 2.079, 2.026], [7.146, 5.259, 3.754], [4.701, 9.207, 3.11], [3.673, 4.113, 10.432], [2.193, 1.705, 12.646], [1.49, 13.435, 3.779], [12.79, 1.037, 4.233], [8.071, 13.31, 6.146], [8.562, 8.622, 2.218], [5.739, 9.952, 11.863], [7.615, 3.675, 0.602], [8.018, 11.117, 9.009], [9.625, 14.64, 0.798], [12.073, 12.761, 6.912], [7.482, 8.629, 5.89], [12.091, 9.361, 4.993], [3.777, 4.749, 6.703], [11.309, 8.276, 13.475], [10.833, 7.037, 9.948], [3.034, 8.793, 14.209], [10.976, 11.919, 14.047], [12.587, 12.294, 2.874], [9.544, 1.366, 7.141], [7.127, 3.439, 8.811], [6.766, 5.774, 12.188], [11.227, 11.03, 10.22], [0.808, 2.982, 6.136], [13.429, 14.121, 11.44], [3.978, 4.546, 14.365], [6.593, 11.702, 0.803], [14.24, 6.162, 0.585], [8.609, 2.03, 12.033], [13.41, 2.326, 13.965], [5.728, 1.774, 5.135], [4.715, 12.649, 4.65], [9.239, 1.619, 3.671], [2.185, 11.408, 7.423], [8.068, 13.033, 12.091], [2.976, 5.8, 3.02], [13.782, 8.974, 8.619], [5.127, 0.71, 11.178], [13.895, 5.071, 8.608]]}}, "structure_as_vasp_had_left_it": {"cubic_cell_side_angstrom": 14.558, "positions_angstrom": {"Sb": [[4.234, 7.863, 11.724], [5.183, 13.161, 13.652], [6.384, 11.48, 6.896], [1.39, 2.874, 10.374], [13.761, 14.551, 2.624], [6.122, 2.524, 12.734], [7.244, 9.855, 3.79], [10.182, 11.56, 5.271], [4.422, 6.592, 5.107], [9.709, 6.482, 3.702], [13.214, 7.505, 2.659], [7.998, 3.168, 5.226], [0.326, 12.74, 9.757], [13.938, 11.106, 4.494], [14.419, 0.72, 6.986], [3.339, 14.467, 2.315], [0.876, 9.377, 2.669], [13.695, 10.377, 10.884], [6.951, 9.545, 14.339], [12.959, 1.11, 9.516], [9.203, 5.945, 14.075], [10.144, 13.974, 12.739], [12.785, 6.689, 6.613], [7.171, 6.603, 9.426], [9.581, 9.582, 7.299], [3.597, 10.786, 9.68], [13.33, 3.295, 4.063], [11.997, 9.516, 0.933], [11.412, 3.237, 8.391], [13.077, 6.922, 10.293], [1.279, 3.757, 14.037], [7.409, 0.087, 10.136], [9.897, 2.451, 1.208], [6.632, 14.231, 3.937], [9.809, 10.074, 12.215], [4.751, 2.915, 8.276], [10.635, 14.003, 8.788], [9.719, 4.545, 10.418], [11.131, 4.558, 5.494], [3.124, 13.473, 6.581], [5.099, 7.544, 1.046], [0.655, 7.662, 13.546], [0.192, 0.28, 13.811], [4.302, 3.631, 1.994], [2.531, 6.433, 8.532], [2.049, 8.025, 6.101]], "Se": [[2.08, 1.112, 8.561], [1.15, 5.484, 12.016], [2.42, 12.468, 11.253], [2.799, 12.965, 0.314], [0.33, 6.329, 5.064], [5.078, 13.196, 8.354], [5.853, 0.86, 0.271], [14.484, 10.258, 0.38], [2.011, 8.783, 10.543], [4.887, 7.735, 8.678], [10.976, 4.574, 12.685], [10.879, 5.562, 1.537], [2.029, 2.203, 2.012], [7.44, 5.17, 3.639], [4.81, 8.98, 3.276], [3.759, 4.066, 10.396], [2.234, 1.58, 12.565], [1.309, 13.557, 3.808], [12.392, 0.926, 4.653], [8.018, 13.391, 6.077], [8.511, 8.677, 1.867], [5.477, 10.141, 11.728], [7.794, 3.733, 0.311], [7.966, 10.89, 8.865], [9.575, 14.503, 0.645], [11.913, 12.691, 6.905], [7.83, 8.248, 5.802], [11.953, 9.386, 4.795], [3.339, 4.56, 6.72], [11.395, 8.189, 13.308], [10.614, 6.898, 9.475], [3.153, 8.664, 14.197], [10.581, 11.703, 14.043], [12.469, 12.307, 2.687], [9.575, 1.516, 7.569], [7.024, 4.211, 8.316], [6.851, 6.14, 11.903], [11.26, 11.043, 10.24], [0.402, 3.08, 6.061], [13.5, 13.395, 12.077], [4.042, 4.562, 14.196], [6.478, 11.796, 0.975], [0.079, 6.074, 0.919], [8.548, 1.855, 11.712], [13.371, 2.432, 13.743], [5.625, 1.798, 5.042], [4.557, 12.476, 4.565], [9.052, 1.443, 3.529], [1.792, 11.395, 7.447], [7.918, 12.803, 11.973], [3.08, 5.748, 3.03], [13.709, 8.886, 8.698], [5.061, 0.68, 11.008], [13.9, 5.143, 8.532]]}}, "notes_on_the_results": {"why_null": "Values of youngs_modulus_gpa, bulk_modulus_gpa and shear_modulus_gpa that aren't known to be sound are left out."}, "run_times": ["melt and quench on a learned NEP in LAMMPS, and an anneal on PET-MAD-S 1.6, 6 runs (100 atoms): 689 to 873 s each on 4 vCPUs (Intel Xeon).", "r²SCAN+rVV10 relaxation in our DFT code, 6 runs (100 atoms): 82 to 533 s each on 8 vCPUs (AMD EPYC, Intel Xeon).", "r²SCAN optical spectrum and HSE06 levels in our DFT code, 6 runs (100 atoms): 172 to 287 s each on 16 vCPUs (Intel Xeon)."]}